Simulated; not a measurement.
{"material": "amorphous SiO₂/largely crystalline HfO₂ with an oxide layer of 50% Ag and 50% Ge", "family": "dipole layers between amorphous silica and largely crystalline hafnia", "design": {"dopant": "Ag", "codopant": "Ge", "share": 50}, "added_cations_1e14_per_cm2": {"Ag": 3.63, "Ge": 3.63}, "method": "Learned potentials made this structure. NEP89 quenched the two films, and PET-MAD relaxed them, and then, with every mass set to 25 u, melted the middle of the stack at 5000 K, held it at 3200 K for 4.5 ps, cooled it to 1400 K in 9 ps and then to 100 K, and relaxed it. r²SCAN at 500 eV (PAW, Γ point, dipole correction) then relaxed it for up to 12 steps, towards 0.12 eV/Å. Atoms tagged 0 stayed where the potentials put them, and those tagged 2 moved as one body. The undoped stacks' and crystalline oxides' values were calculated beforehand in the DFT code, with the same PAW files. A threshold shift is the vacuum step of a blank, which is the same stack with a layer of HfO₂, less this stack's.", "check_against_measurements": "This method missed its check: for six elements, differences between mean shifts were 0.32 V off, where 0.25 was allowed and predicting no change gives 0.44. That supports a large change's direction, and not its size. The other quantities are unchecked. No measured shift was compared for Ag. No measured shift was compared for Ge.", "limits": "There is no silicon channel, gate metal or fixed charge, and the layer was put at the interface by hand. The potentials have no explicit long-range electrostatics. PET-MAD's energies favour large dipoles more than r²SCAN's do, so it probably exaggerates differences between layers. The slab's free faces can set its gap. The melt's height is fixed by an assumed volume for each oxide, which the added thickness mostly repeats.", "note": "This is one small glass. Its step scatters from glass to glass by 0.6 to 1.2 V, depending on the layer, so only the mean of many is a prediction. A state's shares are as the DFT code divides it among the atoms, and another division would give other shares.", "zero_of_the_shifts": "The blank only adds HfO₂ to HfO₂, which should shift nothing, yet its vacuum step lies 0.26 ± 0.05 V from that of the stack with no layer, for an unknown cause. So the zero of these shifts is unsure by about that much, and those from the blank were mostly more negative than the measured ones.", "threshold_shift_of_all_cells_V": {"mean": -0.768, "standard_error": 0.079, "cells": 123, "mean_from_the_stack_with_no_layer": -0.512}, "r2SCAN": {"vacuum_step_hafnia_less_silica_eV": -1.559, "slab_gap_eV": 2.84, "highest_filled_state_shares": {"Si": 0.02, "O": 0.35, "Hf": 0.01, "Ge": 0.0, "Ag": 0.62}, "lowest_empty_state_shares": {"Si": 0.02, "O": 0.46, "Hf": 0.05, "Ge": 0.07, "Ag": 0.4}, "threshold_shift_V": 0.597, "largest_force_left_eV_per_angstrom": 0.086, "dopants": {"Ag": {"effective_coordination_number": 3.23, "oxygen_bond_angstrom": 2.345, "share_of_its_oxygens_on_Si": 0.42, "share_of_its_oxygens_on_Hf": 0.42}, "Ge": {"effective_coordination_number": 4.12, "oxygen_bond_angstrom": 1.772, "share_of_its_oxygens_on_Si": 0.07, "share_of_its_oxygens_on_Hf": 0.71}}, "Si_O_Si_bridges": 47, "oxygens_on_one_Si": 3, "O_O_bonds": 0}, "structure_from_the_learned_potentials": {"cell_angstrom": [10.5, 10.5, 29.0], "elements": "Si O Si O O Si Si O Si O O O O Si O Si O O O O Si O Si O O Si Si Si O O O O Si O O Si O O O Si O O O Si O Si O O O O O O O Si Si O O O O O O O Si Si Si O Si O O Si O O Hf Hf Hf Hf Hf O O O Hf Hf O Hf Hf O O O O O O Hf O O O O O O Hf Hf O Hf O O O O O O Hf O O O Hf O Hf O Hf Hf O O O O O Hf O Hf O O O O O Hf Hf O Hf Hf O O O O O O O O Ge Ag O Ge O O O O O Ag O Ag Ge Ag O Ge O O", "tags": "111100101001000000000101111000010101001010100010101100110001111111110011222122222111221121121212111112121112121222121121221212121221122121112122111111111111111111", "positions_angstrom": [[7.046, 4.767, 9.147], [4.917, 2.939, 12.008], [1.158, 1.44, 11.662], [0.066, 2.156, 12.585], [0.617, 8.298, 5.841], [5.634, 7.336, 8.521], [5.318, 4.416, 11.469], [6.863, 6.361, 8.971], [8.906, 9.732, 11.229], [8.092, 10.269, 7.917], [0.619, 5.64, 5.976], [4.782, 7.621, 9.866], [3.835, 1.949, 5.35], [0.667, 4.243, 6.806], [4.625, 6.351, 7.695], [8.202, 0.136, 6.322], [4.425, 3.103, 7.592], [7.179, 9.641, 5.511], [0.771, 4.534, 8.405], [8.822, 2.155, 8.551], [4.677, 1.736, 8.43], [5.678, 4.26, 9.879], [8.435, 2.931, 7.184], [2.359, 9.591, 10.129], [6.637, 4.885, 12.284], [3.662, 6.843, 10.77], [3.902, 1.838, 11.371], [1.352, 7.004, 6.437], [7.817, 1.752, 6.2], [5.42, 7.312, 5.349], [9.778, 3.491, 6.484], [10.184, 9.433, 10.298], [3.579, 0.453, 5.993], [8.203, 2.876, 12.454], [2.006, 3.444, 6.374], [2.868, 9.648, 11.828], [9.753, 10.49, 5.842], [1.272, 7.04, 8.07], [3.18, 7.993, 11.793], [5.799, 8.831, 5.915], [4.115, 0.269, 11.7], [2.869, 7.014, 5.888], [1.444, 10.45, 12.255], [7.788, 0.97, 8.965], [6.238, 1.427, 8.754], [0.658, 9.84, 6.338], [8.218, 4.397, 10.218], [2.009, 0.063, 5.784], [10.406, 6.428, 10.285], [0.725, 9.852, 7.947], [7.895, 0.216, 10.399], [8.963, 0.115, 12.623], [3.978, 0.544, 7.571], [3.627, 3.347, 6.196], [9.802, 6.908, 11.734], [0.794, 1.21, 10.072], [5.976, 8.555, 7.508], [4.214, 4.76, 5.597], [7.401, 4.099, 7.707], [4.124, 7.329, 14.797], [8.584, 8.137, 11.658], [3.888, 1.967, 9.779], [8.119, 4.381, 11.847], [1.068, 5.955, 9.237], [9.12, 1.697, 13.129], [4.29, 5.64, 11.69], [0.96, 10.139, 9.544], [9.117, 5.546, 12.366], [4.566, 9.791, 5.432], [4.319, 6.324, 6.092], [2.455, 2.369, 11.845], [2.477, 6.02, 10.029], [6.883, 4.423, 22.119], [9.471, 2.669, 23.218], [4.22, 9.672, 23.21], [4.262, 6.048, 16.273], [9.473, 9.669, 23.215], [8.324, 0.923, 23.643], [5.474, 6.17, 21.635], [2.752, 6.172, 21.83], [1.637, 4.422, 22.122], [5.776, 6.234, 19.495], [5.795, 2.68, 18.524], [0.482, 2.854, 19.403], [9.47, 6.168, 23.217], [5.514, 4.425, 23.594], [2.678, 6.378, 17.246], [4.175, 4.955, 19.166], [0.264, 7.924, 23.584], [6.786, 7.972, 19.982], [0.604, 2.029, 17.538], [1.637, 7.923, 22.114], [9.384, 8.22, 19.62], [8.322, 4.422, 23.646], [3.32, 2.312, 17.764], [0.263, 4.418, 23.592], [6.718, 4.493, 20.119], [3.941, 0.953, 20.112], [2.032, 0.697, 16.763], [9.336, 1.13, 16.636], [0.433, 10.472, 15.902], [6.886, 7.917, 22.116], [3.114, 9.571, 13.609], [2.75, 2.674, 21.834], [7.422, 0.866, 19.956], [5.601, 9.818, 18.215], [1.89, 4.157, 19.953], [0.225, 2.664, 21.636], [4.213, 2.827, 19.566], [8.004, 6.168, 21.824], [1.58, 7.902, 20.062], [5.471, 2.68, 21.634], [6.887, 0.922, 22.116], [2.75, 9.673, 21.822], [0.509, 9.585, 19.536], [5.513, 0.924, 23.583], [7.78, 9.495, 18.823], [4.066, 9.599, 19.501], [8.324, 7.915, 23.643], [8.526, 2.721, 17.568], [7.999, 2.674, 21.829], [3.073, 7.926, 23.641], [1.065, 1.013, 20.064], [4.22, 2.674, 23.22], [9.592, 10.445, 18.402], [1.634, 0.922, 22.116], [0.481, 5.921, 18.628], [3.073, 0.921, 23.641], [8.023, 8.33, 17.138], [0.222, 9.673, 21.63], [5.514, 7.923, 23.587], [9.472, 6.154, 19.705], [7.598, 2.779, 19.3], [3.073, 4.426, 23.651], [4.222, 6.173, 23.22], [2.441, 6.183, 19.193], [5.473, 9.668, 21.627], [7.496, 5.938, 15.413], [4.09, 7.529, 19.574], [9.372, 3.963, 19.797], [0.229, 6.168, 21.637], [5.976, 9.42, 15.065], [0.264, 0.917, 23.59], [7.996, 9.67, 21.834], [7.501, 6.727, 16.929], [7.73, 7.596, 13.89], [4.5, 4.198, 15.71], [4.074, 2.581, 16.136], [3.849, 10.011, 16.271], [8.916, 1.73, 14.723], [0.322, 7.46, 12.819], [7.892, 5.89, 18.431], [2.743, 1.867, 15.299], [2.179, 6.916, 13.754], [5.725, 6.712, 17.424], [7.36, 3.648, 15.655], [5.826, 0.014, 16.524], [0.29, 9.153, 14.212], [2.307, 9.86, 18.43], [4.246, 9.114, 14.775], [7.532, 0.247, 16.996], [5.568, 1.677, 15.926]]}, "structure_after_r2SCAN": {"cell_angstrom": [10.5, 10.5, 29.0], "elements": "Si O Si O O Si Si O Si O O O O Si O Si O O O O Si O Si O O Si Si Si O O O O Si O O Si O O O Si O O O Si O Si O O O O O O O Si Si O O O O O O O Si Si Si O Si O O Si O O Hf Hf Hf Hf Hf O O O Hf Hf O Hf Hf O O O O O O Hf O O O O O O Hf Hf O Hf O O O O O O Hf O O O Hf O Hf O Hf Hf O O O O O Hf O Hf O O O O O Hf Hf O Hf Hf O O O O O O O O Ge Ag O Ge O O O O O Ag O Ag Ge Ag O Ge O O", "tags": "111100101001000000000101111000010101001010100010101100110001111111110011222122222111221121121212111112121112121222121121221212121221122121112122111111111111111111", "positions_angstrom": [[7.035, 4.762, 9.144], [4.954, 2.902, 11.994], [1.201, 1.419, 11.651], [0.092, 2.16, 12.53], [0.617, 8.298, 5.841], [5.634, 7.336, 8.521], [5.311, 4.388, 11.452], [6.863, 6.361, 8.971], [8.921, 9.72, 11.208], [8.092, 10.269, 7.917], [0.619, 5.64, 5.976], [4.779, 7.602, 9.866], [3.835, 1.949, 5.35], [0.667, 4.243, 6.806], [4.625, 6.351, 7.695], [8.202, 0.136, 6.322], [4.425, 3.103, 7.592], [7.179, 9.641, 5.511], [0.771, 4.534, 8.405], [8.822, 2.155, 8.551], [4.677, 1.736, 8.43], [5.661, 4.257, 9.86], [8.435, 2.931, 7.184], [2.377, 9.579, 10.113], [6.623, 4.856, 12.274], [3.653, 6.806, 10.745], [3.929, 1.808, 11.366], [1.352, 7.004, 6.437], [7.817, 1.752, 6.2], [5.42, 7.312, 5.349], [9.778, 3.491, 6.484], [10.204, 9.437, 10.288], [3.579, 0.453, 5.993], [8.216, 2.871, 12.493], [2.006, 3.444, 6.374], [2.89, 9.617, 11.807], [9.753, 10.49, 5.842], [1.272, 7.04, 8.07], [3.153, 7.955, 11.75], [5.799, 8.831, 5.915], [4.143, 0.236, 11.676], [2.869, 7.014, 5.888], [1.485, 10.436, 12.26], [7.788, 0.97, 8.965], [6.238, 1.427, 8.754], [0.658, 9.84, 6.338], [8.193, 4.359, 10.219], [2.009, 0.063, 5.784], [10.363, 6.402, 10.23], [0.725, 9.852, 7.947], [7.904, 0.208, 10.392], [8.992, 0.109, 12.6], [3.978, 0.544, 7.571], [3.627, 3.347, 6.196], [9.771, 6.882, 11.675], [0.834, 1.201, 10.064], [5.976, 8.555, 7.508], [4.214, 4.76, 5.597], [7.401, 4.099, 7.707], [4.282, 7.173, 14.578], [8.598, 8.129, 11.62], [3.888, 1.958, 9.779], [8.105, 4.368, 11.847], [1.058, 5.947, 9.223], [9.17, 1.68, 13.1], [4.269, 5.6, 11.674], [0.98, 10.134, 9.534], [9.099, 5.538, 12.342], [4.566, 9.791, 5.432], [4.319, 6.324, 6.092], [2.491, 2.349, 11.85], [2.46, 5.984, 10.023], [6.955, 4.126, 21.906], [9.542, 2.372, 23.004], [4.292, 9.375, 22.997], [4.442, 5.781, 15.945], [9.544, 9.372, 23.002], [8.395, 0.626, 23.43], [5.546, 5.873, 21.421], [2.824, 5.875, 21.617], [1.708, 4.126, 21.908], [5.838, 5.945, 19.296], [6.155, 2.356, 18.214], [0.485, 2.565, 19.178], [9.541, 5.871, 23.004], [5.586, 4.128, 23.381], [2.879, 5.988, 16.969], [4.245, 4.61, 19.006], [0.335, 7.628, 23.37], [6.835, 7.704, 19.76], [0.977, 1.734, 17.332], [1.708, 7.626, 21.901], [9.471, 7.965, 19.45], [8.394, 4.126, 23.432], [3.667, 2.037, 17.446], [0.335, 4.121, 23.378], [6.718, 4.159, 19.915], [4.124, 0.69, 19.825], [2.306, 0.424, 16.554], [9.641, 0.88, 16.512], [0.647, 10.242, 15.71], [6.957, 7.62, 21.902], [3.188, 9.48, 13.568], [2.821, 2.378, 21.621], [7.574, 0.553, 19.786], [5.823, 9.575, 17.985], [1.849, 3.932, 19.737], [0.297, 2.368, 21.422], [4.546, 2.533, 19.235], [8.076, 5.871, 21.61], [1.646, 7.556, 19.844], [5.542, 2.384, 21.421], [6.958, 0.625, 21.903], [2.821, 9.376, 21.609], [0.681, 9.287, 19.319], [5.584, 0.627, 23.369], [7.95, 9.204, 18.62], [4.307, 9.314, 19.294], [8.395, 7.618, 23.43], [9.202, 2.298, 17.908], [8.071, 2.377, 21.616], [3.145, 7.629, 23.428], [1.151, 0.726, 19.848], [4.292, 2.377, 23.007], [9.8, 10.049, 18.118], [1.706, 0.625, 21.903], [0.556, 5.68, 18.304], [3.145, 0.624, 23.428], [8.073, 8.05, 16.909], [0.294, 9.376, 21.417], [5.586, 7.626, 23.374], [9.627, 5.886, 19.504], [7.803, 2.498, 19.27], [3.144, 4.129, 23.438], [4.293, 5.876, 23.006], [2.513, 5.854, 18.916], [5.544, 9.371, 21.414], [7.584, 5.687, 15.226], [4.155, 7.223, 19.321], [9.453, 3.835, 19.815], [0.301, 5.871, 21.424], [6.193, 9.242, 14.804], [0.335, 0.62, 23.376], [8.068, 9.373, 21.62], [7.593, 6.414, 16.769], [8.018, 7.787, 14.092], [4.697, 3.939, 15.346], [4.297, 2.313, 15.778], [4.141, 9.806, 16.099], [9.051, 1.701, 14.711], [0.371, 7.378, 12.709], [7.984, 5.603, 18.278], [2.942, 1.578, 15.015], [2.227, 6.753, 13.668], [5.806, 6.384, 17.225], [7.379, 3.419, 15.19], [6.078, -0.182, 16.304], [0.326, 8.907, 14.141], [2.515, 9.565, 18.239], [4.446, 8.943, 14.567], [7.77, 0.072, 16.797], [5.818, 1.448, 15.597]]}, "run_times": ["melt and quench of 2 cells with the learned potential PET-MAD, 64 runs (162 atoms): 2,078 to 6,622 s each on 4 vCPUs (AMD EPYC, Intel Xeon).", "r²SCAN relaxation, 127 runs (162 atoms): 109 to 910 s each on 16 vCPUs (AMD EPYC, Intel Xeon).", "HSE06 single point, 3 runs (162 atoms): 580 to 706 s each on 16 vCPUs (AMD EPYC)."]}